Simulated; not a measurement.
{"formula": "MgGaAl3", "space_group": "P2_1/m", "property": "Bader charges", "method": {"name": "r²SCAN, with Bader's analysis of the density", "program": "our DFT code", "known_error": "In our tests on over 100 crystals, our DFT code's and VASP's mean charges of an element differed by 0.01 e in the median, and by about 0.3 e at most, in perchlorates, where our DFT code's match a calculation with all the electrons."}, "notes": ["Sites are numbered by element in the order of the structure's list, and are given only where an element's atoms differ by 0.05 e or more.", "A Bader charge is not an oxidation state: in a salt it's usually smaller, and in an alloy it also counts how the atoms share the space.", "Our own script averages the atoms' charges, and gives any maximum of the density on a bond between two like atoms of a non-metal or metalloid to those atoms.", "Electrons between the atoms, as in an electride, count as an atom's unless the density has a maximum there."], "structure": {"cell": {"a": 5.46, "b": 5.466, "c": 6.149, "beta": 98.96}, "sites": [["Mg", "2e", 0.1417, 0.25, 0.1849], ["Ga", "2e", 0.9184, 0.25, 0.7115], ["Al", "2e", 0.5974, 0.25, 0.9801], ["Al", "4f", 0.3152, 0.0008, 0.6346]], "relaxed_in": "r²SCAN", "starting_structure": "a calculated one from the Alexandria database"}, "values": {"mean_charges_e": {"Mg": 1.55, "Ga": -1.69, "Al": 0.05}, "charges_of_unlike_sites_e": {"Al1": -0.17, "Al2": 0.16}, "mean_basin_volumes_Å3": {"Mg": 7.0, "Ga": 28.4, "Al": 18.4}}, "ground_state": {"method": "r²SCAN", "program": "our DFT code", "energy_above_hull_meV_per_atom": 112, "magnetic_order": "none"}, "notes_on_the_results": {"notes": ["The remaining notes are on the crystal's structure and ground state.", "The crystal's relaxation began in space group P2_1/c with 20 atoms in the primitive cell, and ended within 0.03 Å of the higher symmetry of space group P2_1/m."]}, "run_times": {"this_property": ["Our DFT code, r²SCAN single point with Bader charges (10 atoms, 480 k-points): 12 s on 16 vCPUs (AMD EPYC)."]}}